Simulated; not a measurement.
{"formula": "Mg2Ni12Si7", "space_group": "P-6", "property": "optical response and colour of a metal", "method": {"name": "r²SCAN", "program": "dft", "known_error": "In our tests on 21 metals, its reflectance near 633 nm missed the measured one by 4 percentage points in the median, but by 19 to 28 in copper, TiN and AuAl₂, and in an earlier test by 38 in VN."}, "notes": ["The spectrum is that of independent particles, without local fields or spin–orbit coupling. The free electrons' damping isn't calculated, but taken as 0.1 eV. The transitions between bands are smeared by 0.1 eV, and their lifetimes, which would smooth peaks and dips, are left out.", "A reflectance is a flat surface's at normal incidence, and the colour is that of its mirror reflection in daylight. They and ε are means over polarisations. The film is free-standing and has that mean ε, and the sunlight is AM1.5G. The sphere is far smaller than the wavelength, and a value for a range is a mean over photon energy.", "The lowest plasmon is taken as the first energy at which ε₁ rises through zero with an ε₂ under 2, or under 5 if that zero is sharp. The strongest peak of energy loss can lie far higher. Over 8 eV ε₁ often grazes zero, so the plasmon can be many eV wide, and another zero could have counted. Its energy hasn't been tested against measurement."], "structure": {"cell": {"a": 9.138, "c": 3.504}, "sites": [["Mg", "1a", 0, 0, 0], ["Mg", "1d", "1/3", "2/3", 0.5], ["Ni", "3j", 0.107, 0.3928, 0], ["Ni", "3j", 0.3883, 0.2102, 0], ["Ni", "3k", 0.0456, 0.7672, 0.5], ["Ni", "3k", 0.5422, 0.1153, 0.5], ["Si", "1e", "2/3", "1/3", 0], ["Si", "3j", 0.0723, 0.6175, 0], ["Si", "3k", 0.2575, 0.0384, 0.5]], "relaxed_in": "r²SCAN", "starting_structure": "a calculated one from the Alexandria database"}, "values": {"unscreened_plasma_energy_of_free_electrons_eV": 2.74, "polarisation_of_plasmon_and_onset": "none, as they are those of the mean ε", "lowest_plasmon_eV": 18.94, "interband_onset_eV": null, "reflectance_percent": {"450 nm": 53, "550 nm": 53, "633 nm": 56, "650 nm": 57}, "permittivity_at_633_nm": {"ε1": -3.5, "ε2": 19}, "interband_ε2": {"0.5 eV": 88, "0.75 eV": 62, "1 eV": 39, "1.25 eV": 34, "1.5 eV": 26, "2 eV": 18, "3 eV": 10, "5 eV": 8.5}, "plasmonic_quality_−ε1/ε2_at_633_nm": 0.19, "colour_CIELAB": {"L*": 78, "a*": 2, "b*": 2, "C*": 2}, "sunlight_absorbed_by_an_opaque_piece_percent": 40, "daylight_through_a_10_nm_film_percent": 26, "width_of_hyperbolic_range_eV": 0.0, "absorption_of_a_small_sphere_in_water_um2_per_um3": {"400 to 700 nm": 18, "700 to 1350 nm": 5.1}, "mean_interband_ε2_from_800_to_2500_nm": 47}, "ground_state": {"method": "r²SCAN", "program": "dft", "energy_above_hull_meV_per_atom": 37, "magnetic_order": "none"}, "notes_on_the_results": {"notes": ["The free electrons' plasma energy is 2.74 eV (2.7 across c and 2.8 along c). The mean ε₁ first rises through zero at 3.84 eV, but with an ε₂ of 8.7 that is too damped to count as a plasmon. The lowest zero that is sharp, or has little loss, is the plasmon at 18.94 eV.", "The mean ε₂ of the transitions between bands is already over 1 at 0.3 eV, the lowest energy that is looked at, so no onset is given. A clear window, in which it stays under 1 just above the plasmon, is looked for only where the plasmon lies under 5 eV.", "At 633 nm, depending on the polarisation, it reflects 58% across c and 54% along c, a contrast of 4 points.", "The absorption of a small sphere of it in water has no strong, clear peak between 0.5 and 5 eV, but rises to 55 μm² per μm³ by 5 eV. The sphere's plasmon needs ε₁ near −3.5 and a small ε₂.", "From 3.34 eV to 4.07 eV, ε₁ is negative for one polarisation and positive for another, and that is the widest of several such stretches. But to count as hyperbolic it has to be larger in size than ε₂ in both, and no such range is 0.05 eV wide. Within that stretch it comes nearest at 3.68 eV, where ε is −0.71 + 9.0i across c and 0.63 + 9.0i along c."]}, "run_times": {"this_property": ["r²SCAN single point with independent-particle optics (21 atoms, 300 k-points, 276 bands, k·p interpolation between the k-points): 91 s on 16 vCPUs (AMD EPYC)."]}}